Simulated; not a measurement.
{"formula": "BaNi3P3", "space_group": "Pm-3n", "property": "optical response and colour of a metal", "method": {"name": "r²SCAN", "program": "dft", "known_error": "In our tests on 21 metals, its reflectance near 633 nm missed the measured one by 4 percentage points in the median, but by 19 to 28 in copper, TiN and AuAl₂, and in an earlier test by 38 in VN."}, "notes": ["The spectrum is that of independent particles, without local fields or spin–orbit coupling. The free electrons' damping isn't calculated, but taken as 0.1 eV. The transitions between bands are smeared by 0.1 eV, and their lifetimes, which would smooth peaks and dips, are left out.", "A reflectance is a flat surface's at normal incidence, and the colour is that of its mirror reflection in daylight. They and ε are means over polarisations. The film is free-standing and has that mean ε, and the sunlight is AM1.5G. The sphere is far smaller than the wavelength, and a value for a range is a mean over photon energy.", "The lowest plasmon is taken as the first energy at which ε₁ rises through zero with an ε₂ under 2, or under 5 if that zero is sharp. The strongest peak of energy loss can lie far higher."], "values": {"unscreened_plasma_energy_of_free_electrons_eV": 4.08, "lowest_plasmon_eV": 3.25, "interband_onset_eV": null, "width_of_clear_window_above_plasmon_eV": 0.0, "reflectance_percent": {"450 nm": 57, "550 nm": 65, "633 nm": 73, "650 nm": 74}, "permittivity_at_633_nm": {"ε1": -13, "ε2": 10}, "interband_ε2": {"0.5 eV": 61, "0.75 eV": 48, "1 eV": 39, "1.25 eV": 32, "1.5 eV": 32, "2 eV": 9.7, "3 eV": 3.5, "5 eV": 8.0}, "plasmonic_quality_−ε1/ε2_at_633_nm": 1.2, "colour_CIELAB": {"L*": 85, "a*": 2, "b*": 9, "C*": 9}, "sunlight_absorbed_by_an_opaque_piece_percent": 33, "daylight_through_a_10_nm_film_percent": 41, "absorption_of_a_small_sphere_in_water_um2_per_um3": {"400 to 700 nm": 38, "700 to 1350 nm": 3.9}, "mean_interband_ε2_from_800_to_2500_nm": 41}, "structure": {"cell": {"a": 6.238}, "sites": [["Ba", "2a", 0, 0, 0], ["Ni", "6c", 0.25, 0, 0.5], ["P", "6d", 0.25, 0.5, 0]], "relaxed_in": "r²SCAN", "starting_structure": "a calculated one from the Alexandria database"}, "ground_state": {"method": "r²SCAN", "program": "dft", "energy_above_hull_meV_per_atom": 82, "magnetic_order": "none"}, "notes_on_the_results": {"notes": ["With the transitions between bands, the lowest plasmon lies at 3.25 eV, where the mean ε₁ rises through zero and ε₂, with the free electrons' part, is 3.0. With such a loss a zero counts only if its width is under a fifth of its energy, and this one's width is 0.64 eV.", "Up to 8 eV, the mean ε₂ of the transitions between bands has a local peak of 7.9 at 5.0 eV. It is already over 1 at 0.3 eV, the lowest energy that is looked at, so no onset is given. It is over 1 at the plasmon, so no clear window, in which it would stay under 1, opens there.", "Between 0.5 and 5 eV, a small sphere of it in water absorbs with its most prominent peak at 3.02 eV, where its cross-section for each volume is 84 μm² per μm³ and ε is −2.4 + 3.5i. The sphere's plasmon needs ε₁ near −3.5 and a small ε₂."]}, "run_times": {"this_property": ["r²SCAN single point with independent-particle optics (14 atoms, 256 k-points, 193 bands, k·p interpolation between the k-points): 2.0 min on 4 vCPUs (Intel Xeon)."]}}